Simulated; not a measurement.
{"defect": "a vacancy of N", "passivant": "O", "place": "1.8 Å into the amorphous Si₃N₄ from interface 1, Si₃N₄ under SiO₂", "stack": "SiO₂ on Si₃N₄", "series": ["the passivants of one N vacancy (at N67, a vacancy of N) in a stack of SiO₂ on Si₃N₄, by the passivant", "O at the N vacancy of amorphous Si₃N₄ in a stack of SiO₂ on Si₃N₄, by its depth at interface 1, Si₃N₄ under SiO₂"], "model": "The clean cell has 264 atoms and is 11.3 × 11.3 Å in the plane. It repeats 14 Å of amorphous Si₃N₄ and 12 Å of amorphous SiO₂, with no vacuum. The two glasses are one small, fully bonded network, of about 2.8 g/cm³ in the nitride and 2.3 in the oxide. 7% of the nitride's atoms are H, which its band edges and permittivity leave out. The cell is one of 48 networks that were annealed by switching bonds under a model of springs, with 11 H atoms on chosen sorts of site. The learned potential PET-MAD relaxed the lowest, and r²SCAN chose among eight for a low energy, a clean gap and a usual density. The cell was aged until 47 anneals and pushes with PET-MAD proposed nothing that r²SCAN put 0.01 eV lower. r²SCAN then relaxed its atoms and its period. A real interface has many local structures, and this is only one.", "method": "Plane-wave PAW DFT in our DFT code, with waves that fade out about a cutoff of 510 eV and end at 561, the one k-point (¼, ¼, ¼) and 0.01 eV of Gaussian smearing. The meta-GGA r²SCAN and the screened hybrid HSE06 each relaxed all the atoms, at a fixed lattice. The learned potential PET-MAD, which knows no charge, relaxed 72 starts of the bare defect and 52 with the passivant, and proposed their forms. Rough neutral single points, and then the relaxed states' orbitals, suggested which charges could be stable with the Fermi level between about -1.6 and 5.1 eV on HSE06's scale below. No charge past ±4 was tried, nor past ±2 in a cell that differs from the clean one only by an O atom or an added H. r²SCAN relaxed the likeliest forms, and any that were built by rule, with the charge +3, +2, +1, 0, −1, −2 or −3 when bare and +1, 0 or −1 with the passivant. In each charge that the bare defect or the passivated one held, it also relaxed any new form among the lowest two that another learned potential found from those forms and 32 or more distortions. For the bare and the passivated defect that search had two rounds, whose starts and forms are counted together, repeats included. The second had more and other distortions, and handed up to twice as many forms to r²SCAN. HSE06 relaxed the lowest of them, and further starts. Each charge's lowest state was then solved again with a free spin and a search for lower electronic states. A charge counts only if it stays at the defect, and its periodic images are removed by this study's own solution of Komsa and Pasquarello's model for layered dielectrics. The single points are only of the charges that HSE06 holds. So small a cell can't show a shallow level. A layer's band edges are calculated apart, in the same functional on a k-mesh, and lined up by the potential at its inner atoms. They are the bulk material's, and lack a thin layer's confinement, though a monolayer's are those of the lone sheet. A crystal's have r²SCAN's shift from spin–orbit coupling, which nothing else has, and a glass's lie in the tails of its bands. No energy has vibrations or temperature.", "known_errors": "Against 10 measured activation energies of H₂'s reaction with dangling bonds and of the H's loss, with zero-point terms, HSE06 was 0.35 eV off on average (16% of their size). That missed our marks, but beat predicting no change between like cases. The others' mean misses were: HISS 0.36 eV (17%), r²SCAN 0.39 eV (18%). At the Si and Ge of a channel, its barriers counted from H₂ in the gas were on average 0.33 eV too low (21%), and its energies to free an H atom 0.48 eV too high (18%). Some of the measured barriers count from H₂ dissolved in the oxide, which could move that first error by 0.1 eV (6%) either way. Those are all in Si, SiGe, SiC or SiO₂, and no other material's, passivant's or step's energy was checked. r²SCAN's anharmonic X–H stretches were on average 2.6% from 12 measured ones, some of them on free surfaces. That failed our check, as it did no better between like cases than predicting no change. Against 10 measured levels of dangling bonds at Si and SiC under SiO₂, HSE06 was 0.58 eV off on average (28% of the gap). That failed our check, as it did no better between like cases than predicting no change. On Si its +1/0 levels were on average 0.31 eV too low (28%), and its 0/−1 levels 0.13 eV too high (12%). On SiC those of a C adatom over a second-layer C, which may not be the measured centre, were 2.01 eV too high (62%). Against 46 measured levels of main-group defects in bulk crystals, placed in the middle of such stacks' channels, HSE06 gave a value for 43, and was 0.13 eV off on average (7% of the gap). That missed our marks, but beat predicting no change between like cases. Against 24 measured levels of transition metals placed likewise, HSE06 was 0.18 eV off on average (13% of the gap). That passed our check. Against 9 measured levels in insulators, which are less surely assigned, HSE06 gave a value for 7, and was 0.54 eV off on average (8% of the insulator's calculated gap), mostly too low. That missed our marks, but beat predicting no change between like cases. Against 36 measured valence offsets at insulators, HSE06 was 0.73 eV off on average (36% of their size), mostly too low. That missed our marks, but beat predicting no change between like cases. HSE06's isotropic hyperfine couplings were a median of 22% from 9 measured ones. That missed our marks, but beat predicting no change between like cases. This stack's HSE06 barrier for holes from amorphous Si₃N₄ into amorphous SiO₂, as a mean over its interfaces, is 0.28 eV (11%) under one laboratory's measurement. At the nitride's K centre (a dangling bond on Si with three N behind it), HSE06 had the neutral's spin on that Si, as measured, at 6 of 6 sites, and the measured negative U at 2 of 6 sites (with no value at 1). The mean of its two levels was 1.22 eV too low (27% of the gap). This is no independent check. A 4×4 k-mesh moved r²SCAN's formation energies of seven defects by up to 0.03 eV (about 1%) in a stack on Si that is 12 Å wide, and a Si vacancy's by 0.18 eV (about 5%) in one of 11 Å. The search for forms had one round unless the method says two, and it can miss a lower one, above all in a glass. After one round, a harder search put some charge over 0.1 eV lower in r²SCAN in 18 of 70 random defects, by 0.55 eV on average (19% of those formation energies) and up to 1.3. After two, a third round did so in 8 of 50 others, by 0.47 eV on average (23% of those formation energies) and up to 1.0. A state with fewer than two unpaired electrons had our DFT code's light search for lower electronic states, and its standard one lowered none of 180 such states. In 139 defects, VASP's r²SCAN levels on the same structures differed by 0.02 eV on average (0.8% of the first layer's HSE06 gap). In 73 cases drawn at random, a wider search from another seed found a passivated form over 0.1 eV lower in r²SCAN for 21, by up to 3.44 eV (74% of its binding energy). In 69 cases, VASP's r²SCAN binding energy on the same structures differed by 0.03 eV on average (0.5%).", "notes": ["Bare: In HSE06's charge +1 and 0 a neighbouring O has moved into the vacant site and left its own, which makes another defect. So a level between such a charge and another joins two different defects."], "conventions": "Edges, levels and orbitals count from each functional's own valence edge of amorphous Si₃N₄, where that layer comes nearest to the bare defect. A built-in field makes that edge vary with depth, which moves any energy that changes the charge. A binding energy is what it takes to remove the passivant, and a reaction energy is negative where passivation gives energy off. An energy at an edge or at mid-gap has the Fermi level there in amorphous Si₃N₄, and each defect in its lowest held charge. Atoms keep their numbers in the clean stack, added ones follow those, and z runs across the layers. Each near atom is at its periodic image nearest the defect, so a bond may cross the cell's edge. An IAO charge is an atom's charge in our DFT code's intrinsic atomic orbitals.", "band_edges_eV": {"HSE06": {"amorphous Si₃N₄": {"valence": 0.0, "conduction": 4.44}, "amorphous SiO₂": {"valence": -2.42, "conduction": 5.05}}, "HISS": {"amorphous Si₃N₄": {"valence": 0.0, "conduction": 5.27}, "amorphous SiO₂": {"valence": -2.64, "conduction": 5.9}}, "TASK": {"amorphous Si₃N₄": {"valence": 0.0, "conduction": 4.51}, "amorphous SiO₂": {"valence": -2.35, "conduction": 6.15}}, "r²SCAN": {"amorphous Si₃N₄": {"valence": 0.0, "conduction": 3.55}, "amorphous SiO₂": {"valence": -2.19, "conduction": 4.18}}}, "binding_energy_eV": {"against a free O atom": {"with both in charge +1": {"HSE06": 7.66, "HISS": 7.88, "r²SCAN": 7.98}, "with both in charge 0": {"HSE06": 7.55, "HISS": 7.7, "r²SCAN": 7.92}, "with both in charge −1": {"HSE06": 7.53, "HISS": 7.76, "r²SCAN": 7.85}, "at the valence edge": {"HSE06": 7.66, "HISS": 7.88, "r²SCAN": 7.98}, "at mid-gap": {"HSE06": 7.66, "HISS": 7.88, "r²SCAN": 7.92}, "at the conduction edge": {"HSE06": 7.53, "HISS": 7.76, "r²SCAN": 7.85}}}, "reaction_energy_at_mid-gap_eV": {"exchanging atoms with O₂ molecules": {"HSE06": -4.95, "HISS": -5.35, "r²SCAN": -5.1}, "from H₂O, giving off H₂": {"HSE06": -2.33, "HISS": -2.59, "r²SCAN": -2.61}}, "effect on the gap of amorphous Si₃N₄": {"bare, it has a deep level in the gap; with the passivant, it has a deep level in the gap": ["HSE06", "HISS", "TASK", "r²SCAN"]}, "lowest_held_charges_as_the_Fermi_level_rises_through_that_gap": {"bare": {"HSE06": ["+1", "−1"], "HISS": ["+1", "0", "−1"], "TASK": ["+1", "−1"], "r²SCAN": ["+1", "−1"]}, "passivated": {"HSE06": ["+1", "−1"], "HISS": ["+1", "−1"], "TASK": ["+1", "−1"], "r²SCAN": ["+1", "−1"]}}, "charge_transition_levels_eV": {"bare": {"+1/0, which are never the lowest together in HSE06": {"HSE06": 2.47, "HISS": 2.96, "TASK": 2.1, "r²SCAN": 1.76}, "+1/−1": {"HSE06": 2.4, "HISS": 3.01, "TASK": 1.89, "r²SCAN": 1.75}, "0/−1, which are never the lowest together in HSE06": {"HSE06": 2.34, "HISS": 3.07, "TASK": 1.68, "r²SCAN": 1.73}}, "passivated": {"+1/0, which are never the lowest together in HSE06": {"HSE06": 2.58, "HISS": 3.14, "TASK": 2.09, "r²SCAN": 1.83}, "+1/−1": {"HSE06": 2.47, "HISS": 3.08, "TASK": 2.04, "r²SCAN": 1.81}, "0/−1, which are never the lowest together in HSE06": {"HSE06": 2.36, "HISS": 3.01, "TASK": 1.99, "r²SCAN": 1.8}}}, "agreement_of_the_functionals": {"spread_of_the_binding_energy_at_mid-gap": "0.26 eV, or 3% of HSE06's binding energy", "all_give_the_reaction_with_the_elements_one_sign": true}, "bare_at_mid-gap_in_HSE06": [{"charge": "+1", "net_spin_moment_mu_B": 0, "atoms": [{"atom": "Si120", "bonds_angstrom": {"N68": 1.698, "N72": 1.74, "N69": 1.748, "O255": 1.76}, "bond_angles_degrees": [99.4, 102.6, 105.8, 109.7, 114.7, 123.0], "iao_charge": 1.53, "iao_charge_in_the_clean_stack": 1.47}, {"atom": "Si106", "bonds_angstrom": {"O196": 1.623, "N64": 1.682, "N25": 1.689, "O255": 1.794}, "bond_angles_degrees": [93.8, 102.7, 109.5, 111.8, 115.2, 123.0], "iao_charge": 1.63, "iao_charge_in_the_clean_stack": 1.58}, {"atom": "Si108", "bonds_angstrom": {"N32": 1.725, "N34": 1.728, "O255": 1.911, "Si102": 2.436}, "bond_angles_degrees": [96.1, 99.2, 100.9, 101.9, 116.6, 143.2], "iao_charge": 1.09, "iao_charge_in_the_clean_stack": 1.57}, {"atom": "Si102", "bonds_angstrom": {"O262": 1.607, "O220": 1.617, "N61": 1.699, "Si108": 2.436}, "bond_angles_degrees": [99.7, 103.0, 110.5, 110.8, 113.0, 120.1], "iao_charge": 1.39, "iao_charge_in_the_clean_stack": 1.75}, {"atom": "O255", "bonds_angstrom": {"Si120": 1.76, "Si106": 1.794, "Si108": 1.911}, "bond_angles_degrees": [109.9, 119.0, 119.4], "iao_charge": -0.82, "iao_charge_in_the_clean_stack": -0.9}], "distances_across_the_defect_angstrom": {"Si120–Si108": 3.01, "Si120–Si106": 3.07, "Si106–Si108": 3.19}, "new_bonds_angstrom": {"Si102–Si108": 2.44, "Si106–O255": 1.79, "Si120–O255": 1.76}, "broken_bonds_angstrom": {"Si102–O255": 3.37}, "largest_move_of_a_host_atom_angstrom": {"within 5 Å": 2.87, "beyond": 0.94}, "localised_orbitals": [{"eV": 3.69, "spin": "both", "filling": 0.0, "share_on_the_near_atoms": 0.74, "largest_shares": {"Si108": 0.34, "Si102": 0.1, "O255": 0.06, "N34": 0.05}}, {"eV": 4.44, "spin": "both", "filling": 0.0, "share_on_the_near_atoms": 0.57, "largest_shares": {"Si108": 0.18, "Si102": 0.1, "O255": 0.08, "N32": 0.05}}], "included_correction_for_periodic_images_eV": 0.15}], "passivated_in_HSE06": [{"charge": "+1", "net_spin_moment_mu_B": 0, "atoms": [{"atom": "O265", "bonds_angstrom": {"Si120": 1.785, "Si108": 1.828, "Si106": 1.828}, "bond_angles_degrees": [113.1, 116.4, 118.8], "iao_charge": -0.82}], "new_bonds_angstrom": {"Si106–O265": 1.83, "Si108–O265": 1.83, "Si120–O265": 1.78}, "largest_move_of_a_host_atom_angstrom": {"within 5 Å": 0.13, "beyond": 0.08}, "included_correction_for_periodic_images_eV": 0.14, "near_atoms_angstrom": {"O265": [0.16, 0.1, 0.56], "Si106": [1.58, 0.11, -0.6], "Si120": [-0.61, -1.46, 0.96], "Si108": [0.28, 1.23, 1.99], "N64": [1.24, -0.86, -1.93], "N68": [-0.47, -2.51, -0.37], "N72": [-2.29, -0.96, 1.01], "O196": [2.65, -0.29, 0.55], "Si175": [-0.07, -2.0, -1.97], "N25": [2.08, 1.64, -1.08], "N69": [0.32, -1.94, 2.35], "N32": [1.72, 2.02, 1.63], "N44": [-2.67, 0.54, -1.53], "Si128": [-3.2, 0.21, 0.05], "N7": [-0.16, 1.83, -2.69], "Si173": [-1.79, 1.97, -1.97], "Si125": [3.09, 0.91, 1.62]}}, {"charge": "0", "net_spin_moment_mu_B": 1, "atoms": [{"atom": "O265", "bonds_angstrom": {"Si106": 1.64, "Si120": 1.663}, "bond_angles_degrees": [124.9], "iao_charge": -0.9}, {"atom": "Si108", "bonds_angstrom": {"O255": 1.634, "N34": 1.723, "N32": 1.742}, "bond_angles_degrees": [105.7, 110.9, 116.0], "iao_charge": 1.21, "iao_charge_in_the_clean_stack": 1.57}], "new_bonds_angstrom": {"Si106–O265": 1.64, "Si120–O265": 1.66}, "largest_move_of_a_host_atom_angstrom": {"within 5 Å": 0.51, "beyond": 0.32}, "hirshfeld_spins": {"Si108": 0.47, "O255": 0.08, "O265": 0.08, "N34": 0.07}, "hyperfine_couplings_MHz": [{"atom": "Si108", "isotope": "Si-29", "isotropic": -808.9, "principal_values": [-931.5, -748.5, -746.9]}, {"atom": "O265", "isotope": "O-17", "isotropic": -81.7, "principal_values": [-105.5, -69.9, -69.7]}, {"atom": "O255", "isotope": "O-17", "isotropic": -30.4, "principal_values": [-59.8, -16.2, -15.1]}, {"atom": "N34", "isotope": "N-14", "isotropic": 20.1, "principal_values": [16.0, 16.3, 28.0]}], "localised_orbitals": [{"eV": 1.05, "spin": "up", "filling": 1.0, "share_on_the_near_atoms": 0.72, "largest_shares": {"Si108": 0.44, "O265": 0.11, "O255": 0.09, "N34": 0.09}}, {"eV": 3.85, "spin": "down", "filling": 0.0, "share_on_the_near_atoms": 0.7, "largest_shares": {"Si108": 0.41, "O265": 0.09, "O255": 0.08, "N34": 0.07}}], "included_correction_for_periodic_images_eV": 0.0}, {"charge": "−1", "net_spin_moment_mu_B": 0, "atoms": [{"atom": "O265", "bonds_angstrom": {"Si106": 1.617, "Si120": 1.723}, "bond_angles_degrees": [119.3], "iao_charge": -0.93}], "new_bonds_angstrom": {"Si106–O265": 1.62, "Si108–Si120": 2.48, "Si120–O265": 1.72}, "largest_move_of_a_host_atom_angstrom": {"within 5 Å": 0.49, "beyond": 0.31}, "localised_orbitals": [{"eV": 1.11, "spin": "both", "filling": 1.0, "share_on_the_near_atoms": 0.78, "largest_shares": {"Si108": 0.29, "Si120": 0.15, "O265": 0.11, "N69": 0.09}}], "included_correction_for_periodic_images_eV": 0.11}], "higher_forms_with_the_passivant": {"charge 0": {"r²SCAN": [{"eV_higher": 0.25, "net_spin_moment_mu_B": 1, "new_bonds_angstrom": {"Si106–O265": 1.65, "Si120–O265": 1.65}}, {"eV_higher": 0.38, "net_spin_moment_mu_B": 1, "new_bonds_angstrom": {"Si108–O265": 1.65, "Si120–O265": 1.65}}]}, "charge −1": {"r²SCAN": [{"eV_higher": 0.36, "net_spin_moment_mu_B": 0, "new_bonds_angstrom": {"Si106–Si120": 2.47, "Si108–O265": 1.58, "Si120–O265": 1.71}}, {"eV_higher": 0.73, "net_spin_moment_mu_B": 0, "new_bonds_angstrom": {"Si106–O265": 1.65, "Si108–Si120": 2.48, "Si173–O265": 1.9}}]}}, "run_times": ["r²SCAN relaxation in our DFT code, 30 runs (263 to 264 atoms): 37 to 1,382 s each on 16 vCPUs (AMD EPYC, Intel Xeon).", "search of the defect's forms with the learned potential PET-MAD, 4 runs (263 to 264 atoms): 190 to 403 s each on 16 vCPUs (AMD EPYC, Intel Xeon).", "r²SCAN single point with a search for lower states in our DFT code, 6 runs (263 to 264 atoms): 89 to 685 s each on 16 vCPUs (AMD EPYC, Intel Xeon).", "r²SCAN rough single points on the proposed forms in our DFT code, 10 runs (263 to 264 atoms): 16 to 192 s each on 16 vCPUs (AMD EPYC, Intel Xeon).", "relaxations with a learned potential, and not DFT, 12 runs (263 to 264 atoms): 6 to 18 s each on one shared H100.", "HSE06 relaxation in our DFT code (264 atoms): 22 s on one H200.", "HSE06 single point with a search for lower states in our DFT code (264 atoms): 29 s on one H200.", "HSE06 relaxation in our DFT code, 4 runs (263 atoms): 204 to 3,005 s each on 16 vCPUs (AMD EPYC, Intel Xeon).", "HSE06 single point with a search for lower states in our DFT code, 6 runs (263 to 264 atoms): 28 to 53 s each on one H100.", "HISS single point with a search for lower states in our DFT code, 6 runs (263 to 264 atoms): 42 to 61 s each on one H100.", "HISS single point with a search for lower states in our DFT code (264 atoms): 62 s on one H200.", "TASK single point with a search for lower states in our DFT code, 6 runs (263 to 264 atoms): 11 to 13 s each on one H100.", "TASK single point with a search for lower states in our DFT code (264 atoms): 92 s on 16 vCPUs (AMD EPYC).", "r²SCAN relaxation in our DFT code, 16 runs (264 atoms): 10 to 18 s each on one H100.", "r²SCAN single point with a search for lower states in our DFT code, 3 runs (264 atoms): 11 to 17 s each on one H100.", "HSE06 relaxation in our DFT code, 3 runs (264 atoms): 16 to 22 s each on one H100."]}